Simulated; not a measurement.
{"formula": "Mg2NiCu3", "space_group": "R-3m", "property": "surface energy and work function", "of": {"face": "(0 0 0 1)", "terminations": ["3 Cu, with Mg at 1.54 Å beneath it as cut", "Mg, with Ni at 0.48 Å beneath it as cut"]}, "method": {"name": "r²SCAN on a slab", "program": "dft", "known_error": "In our r²SCAN tests, work functions were 0.2 eV too low on average and up to 0.7 (37 faces of 16 crystals), and five elements' mean surface energies within 21% of measurement; compounds' are untested."}, "notes": ["The slab has no spin, so any moment that Ni would take up at the face is left out.", "The surface stress is rough: in our test on one face of a metal, it went from 0.8 to 1.9 N/m with the mesh and the thickness.", "The cut breaks 44.1 Mg–Cu (2.86 to 2.87 Å), 14.7 Ni–Cu (2.46 Å) and 4.9 Mg–Mg (3.08 Å) bonds per nm², for the two new faces together.", "The slab's two sides differ, so its energy and stress are their means, and any pair of numbers is in the order of the terminations.", "The slab is bare and stoichiometric. A learned potential (PET-OMat) chose its cut and starting positions, from which r²SCAN relaxed it, with its middle held. A reconstruction may have been missed, and no other thickness was tried."], "values": {"mean_surface_energy_J_per_m2": 1.51, "work_function_eV": [4.47, 3.9], "mean_tensile_surface_stress_averaged_over_directions_N_per_m": 0.1, "outer_atoms_move_out_from_slab_middle_A": [{"Cu": -0.14}, {"Mg": -0.06}]}, "structure": {"cell": {"a": 4.852, "c": 12.1}, "sites": [["Mg", "6c", 0, 0, 0.3728], ["Ni", "3a", 0, 0, 0], ["Cu", "9d", 0.5, 0, 0.5]], "relaxed_in": "r²SCAN", "starting_structure": "a calculated one from the Alexandria database", "slab": {"atoms": 24, "thickness_A": 16.1, "surface_cell": {"a": 4.85, "b": 4.85, "gamma": 120.0}}}, "ground_state": {"method": "r²SCAN", "program": "dft", "energy_above_hull_meV_per_atom": 0, "magnetic_order": "none"}, "notes_on_the_results": {"notes": ["Another cut of this face gives 1.56 J/m², as the mean of its two sides."]}, "run_times": {"this_property": ["The learned potential PET-OMat, first guess at the structure, which DFT may not use (6 atoms): 9 s on 4 vCPUs (AMD EPYC).", "The learned potential PET-OMat, screening and relaxations of candidate slabs, 4 runs (at most 112 atoms): from 41 s (1 face) to 3.5 min (12 faces) on 16 vCPUs, summing to 5.8 min.", "r²SCAN relaxation in a fixed cell, 8 runs (cell with vacuum): from 20 s (24 atoms, 64 k-points, 4 steps) to 4.6 min (48 atoms, 40 k-points, 4 steps) on 16 vCPUs, summing to 16 min.", "r²SCAN single point, 13 runs: from 20 s (24 atoms, 144 k-points, cell with vacuum) to 5.1 min (60 atoms, 64 k-points, cell with vacuum) on 16 vCPUs, summing to 21 min.", "r²SCAN single point, 3 runs (6 atoms): from 55 s (2,448 k-points) to 87 s (2,508 k-points) on 4 vCPUs (Intel Xeon), summing to 3.8 min.", "Together these used 12 vCPU-hours.", "These runs were for 8 cuts of its faces together."]}}